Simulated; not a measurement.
{"formula": "Nb3ZnC2", "space_group": "P6_3/mmc", "property": "electric field gradients and quadrupole couplings", "method": {"name": "r²SCAN", "program": "dft", "known_error": "In our tests on 74 crystals, 83 quadrupole couplings of various elements lay typically 10% from the measured ones, and within 25% four times in five, though small ones can be far off."}, "notes": ["The gradients are for atoms at rest. Vzz is the tensor's principal value of largest size. A coupling is the size of eQVzz/h, for the isotope's tabulated quadrupole moment Q (Stone, IAEA, INDC(NDS)-0833, 2021). A site's number counts its element's sites in the structure's order."], "caution": "Some of these results are doubtful; see the notes after them.", "structure": {"cell": {"a": 3.171, "c": 18.566}, "sites": [["Nb", "2a", 0, 0, 0], ["Nb", "4f", "1/3", "2/3", 0.1326], ["Zn", "2b", 0, 0, 0.25], ["C", "4f", "1/3", "2/3", 0.5722]], "relaxed_in": "r²SCAN", "starting_structure": "a calculated one from the Open Quantum Materials Database"}, "values": {"sites": {"Nb1": {"Vzz_1e21_V_per_m2": -1.67, "asymmetry": 0.0, "Vzz_axis": "along c", "isotope": "93Nb", "quadrupole_coupling_size_MHz": 13.0, "highest_NQR_line_MHz": 2.16}, "Nb2": {"Vzz_1e21_V_per_m2": 4.48, "asymmetry": 0.0, "Vzz_axis": "along c", "isotope": "93Nb", "quadrupole_coupling_size_MHz": 34.6, "highest_NQR_line_MHz": 5.77}, "Zn": {"Vzz_1e21_V_per_m2": -6.8, "asymmetry": 0.0, "isotope": "67Zn", "quadrupole_coupling_size_MHz": 20.1, "highest_NQR_line_MHz": 6.02}, "C": {"Vzz_1e21_V_per_m2": 0.36, "asymmetry": 0.0}}}, "ground_state": {"method": "r²SCAN", "program": "dft", "energy_above_hull_meV_per_atom": 74, "magnetic_order": "none"}, "notes_on_the_results": {"notes": ["By Löwdin's projections, Nb1's d orbitals hold 4.02 electrons, and dxy + dx²−y² − (dxz + dyz)/2 − dz² is +0.02, with z along the axis of Vzz; Nb2's d orbitals hold 4.28 electrons, and dxy + dx²−y² − (dxz + dyz)/2 − dz² is −0.13, with z along the axis of Vzz. These counts move charge from anions to cations, so they compare only between sites with like neighbours, and to about 0.03 electron. A positive imbalance makes Vzz more positive, but uneven p orbitals, which aren't counted, often outweigh it.", "At Zn and C, a coarser mesh of k-points may change the gradient by up to a quarter, or by 0.04 × 10²¹ V/m² where it is small."]}, "run_times": {"this_property": ["r²SCAN single point with electric field gradients (12 atoms, 1,600 k-points): 10 s on 16 vCPUs (AMD EPYC).", "r²SCAN single point with electric field gradients (12 atoms, 768 k-points): 15 s on 4 vCPUs (AMD EPYC).", "r²SCAN single point (12 atoms, 768 k-points): 18 s on 4 vCPUs (AMD EPYC).", "Together these used 4.9 vCPU-minutes."]}}